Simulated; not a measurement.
{"film": "amorphous In–Ga oxide (In:Ga = 3:1)", "defect": "one N in place of an O", "series": "N atoms in place of O in amorphous In–Ga oxide (In:Ga = 3:1), from site to site", "method": "Plane-wave PAW DFT in our DFT code, at the one k-point (¼, ¼, ¼) and at the film's own fixed lattice. r²SCAN found the structures, with the middle of a smooth cutoff at 330 eV in the searches and then at 540 eV. HSE06, DD-PBE0 and HISS are single points at those structures, at 510 eV. DD-PBE0 has 1/ε∞ = 0.255 of exact exchange, by the film's calculated ε∞, and HISS is a double range-separated hybrid. An even number of electrons was relaxed without spin, and then tested for a lower magnetic state in r²SCAN, but not in the hybrids. \"HSE06, relaxed\" is no single point, but has each structure converged again in HSE06. At each charge DFT relaxed starting structures about the site. Where a first round of those gave a form of the wanted sort, with an even number of electrons, a learned potential proposed more. The lowest form of that sort was taken, which needn't be the lowest in the cell. Where hops were searched, it then settled, step by step, into any lower minimum that it reaches with its charge kept, either over less than 0.2 eV or, if that minimum is no hop away, by a way no higher than its lowest hop. The film wasn't annealed about it. At −1 it's the ion N³⁻ at the chosen O's site, or within 2.5 Å of it. At 0 that N has one hole, and at +1 it's bonded to a neighbouring O, wherever the two then lie. A lone N with two holes, or one that is bonded to several O, wasn't searched. A single hole counts as trapped if two atoms have at least 0.45 of its spin in r²SCAN, by Hirshfeld's moments. r²SCAN tends to spread a hole, and to distort the film too little about it. It may find none where a hybrid would, and the hybrids' single points may bind one too weakly. That, or a missed form, would make the correlation energy U too low. A formation energy has the Fermi level at the same method's conduction edge, counts N from ½N₂ and O from ½O₂ at rest, and has Kumagai and Oba's correction for a charge's images. A level (q/q′) is the Fermi level at which those charges' lowest forms tie. Unless they say otherwise, levels are counted from the same method's conduction edge in the perfect cell, with its atoms at rest, so a positive one is in the band. The valence edge is that cell's highest filled level, and a level under it means that the holes would rather be in the band. Two charges' forms may lie at different places, and what is calculated from both then includes the energy of that move. The edges are from a 2×2×2 mesh through Γ. Electrons that spread over more than a quarter of the atoms are the band's, and give no value. Atoms' charges and spins, lengths and harmonic wavenumbers are r²SCAN's, the last with all but the defect's own atoms held. A free energy adds the ideal gases, those atoms' modes and an O₂'s spin states, less the chosen O's three modes for each O of the film that those atoms include or replace, and no other change in the film's vibrations or edges. To see whether the glass itself had relaxed, each of r²SCAN's forms was undone and relaxed, which can miss a gain. A form one hop away wasn't, and may include one. It's the end of a hop that was recorded, and others may end lower. In, Ga and Zn count as bonded to O, F or N within 2.65, 2.35 and 2.5 Å, and to Cl within 0.35 more. Two anions are bonded within 2.1 Å, or 2.3 with Cl. A metal's count of O leaves out an added O₂. Its bond to O is broken or made if it passes that length by 0.15 Å on both sides. Coordinates are in Å from the middle of the defect's anions, or from the O that has most of a lone hole, as are a form's distances to the chosen site and to other forms. The film's change leaves out any atom that is added or taken out, with its bonds.", "film's_making": "The film is modelled by 8 cubic, periodic and stoichiometric cells of 180 atoms, with no surface and no hydrogen of their own. A learned potential cooled each from a melt, at 10 K/ps from 1,900 to 700 K, at no pressure. r²SCAN relaxed the cells to zero pressure, though a cube keeps a shear stress of about 1 GPa, and aged them: it put a vacancy (neutral, and +2) or a proton at each O, or a hydride beside each metal atom, relaxed, undid that and relaxed again, and kept any form that was over 0.04 eV lower with no O–O or metal–metal bond. A wider search can still find lower ones. A sputtered or ALD film isn't made so, and its structure may differ.", "known_errors": "At 30 sites of ten such defects in three compositions, r²SCAN's search was repeated with up to twice the starts and other random shakes. Of their 55 forms, 51 kept their energy within 0.05 eV. The other four differed by 0.3 to 0.5 eV (20 to 35% of r²SCAN's mean gap), two each way, so a search can miss a lower form. In cells four times as large, relaxed again in r²SCAN at the lower cutoff and with no new search, 55 formation energies moved by 0.13 eV, and 39 levels by 0.12 (root mean squares; both about 9% of that gap). Those of charged added O, of two holes and of two trapped electrons moved by up to 0.5. At the same structures, 16 r²SCAN levels differed in VASP by 0.04 eV, and 47 formation energies by 0.08 (root mean squares; 3 and 6% of that gap). From each method's conduction edge, 27 two-electron levels of added O, and of N, F or Cl in an O's place, lay on average 0.60 eV higher in r²SCAN than in the RPA with G₀W₀'s edge, and 0.42 higher in HSE06 (20 and 14% of G₀W₀'s gap). DD-PBE0's and HISS's differed from the RPA's by 2 and 4% of it (root mean squares).", "lab_check": "No energy or level of this defect in an amorphous film was compared with a measurement, so those and their trends with composition are unchecked. In crystals, the enthalpies of making Zn₃N₂, GaN and InN from their metals' oxides and N₂, with O₂ given off, were compared with measured ones, at 298 K and with r²SCAN's harmonic modes. HSE06's were 8% too low (0.39 eV for each N; a root mean square), which misses our bar of 0.2 eV, DD-PBE0's 8%, r²SCAN's 6% and HISS's 3%. HSE06's changes between metals were off by 22% of the measured changes, within our bar of 50%. In crystalline ZnO, the (0/−1) level's depth under the conduction edge was compared with a measured optical threshold. HSE06's was 45% too shallow (0.95 eV), which misses our bar of 0.3 eV, r²SCAN's 72%, DD-PBE0's 30% and HISS's 27%, though a threshold can overstate a level's depth. There HSE06 puts most of the neutral form's hole on N, as is observed. The level's change between oxides is unchecked. HSE06's gap of amorphous InGaZnO₄ is 21% under measured ones, and DD-PBE0's and HISS's are 8 to 9% over.", "cell": {"atoms": "In54 Ga18 O108", "side_Å": 13.25, "film's_density_g/cm³": 6.51}, "site": "cell 8, site 176 (In4), an O that was chosen at random, apart from its cell's others", "that_O_in_the_perfect_film": {"its_metals_(and_how_many_O_each_has)": "In at 2.13 Å (6 O), In at 2.21 Å (6 O), In at 2.31 Å (6 O), In at 2.64 Å (7 O)", "Bader_charge_e": -1.32, "electron's_potential_energy_over_the_mean_at_O_eV": 0.54, "atoms_within_3.5_Å_of_it_xyz": "O 0.00 0.00 0.00; In -0.98 -1.72 0.78; In 1.04 -0.36 -1.91; In 1.55 1.51 0.80; In -1.72 1.10 1.68; Ga -1.00 2.18 -1.46; O 0.43 2.82 -0.46; O 2.81 0.46 -0.55; O -2.35 1.70 -0.20; O -0.36 1.05 -2.77; O -0.96 -0.72 2.74; O 0.27 1.67 2.47; O 2.37 -0.23 1.89; O 2.13 -1.94 -1.09; O -2.92 -0.93 0.81; O -1.00 -3.07 -1.00; Ga 3.23 -1.23 0.35"}, "cell's_gap_eV": {"r²SCAN": 1.32, "HSE06": 2.29, "DD-PBE0": 3.03, "HISS": 3.22, "HSE06, relaxed": 2.32}, "calculated_static_permittivity_in_the_correction": 15.0, "charges": [{"charge": "+1", "starting_structures": "33", "it_is": "N bonded to an O", "bonds": ["O–N at 1.591 Å"], "its_anions": [{"atom": "O", "its_metals_(and_how_many_O_each_has)": "Ga at 2.05 Å (6 O), In at 2.17 Å (5 O), In at 2.36 Å (5 O)", "Bader_charge_e": -0.96}, {"atom": "N", "its_metals_(and_how_many_O_each_has)": "In at 2.17 Å (5 O), In at 2.31 Å (5 O), In at 2.33 Å (5 O)", "Bader_charge_e": -0.92}], "from_the_chosen_site_Å": 1.16, "film's_change": {"furthest_move": "O by 1.25 Å", "move_over_0.5_Å": "1 O", "bonds_broken": "1 In–O"}, "atoms_within_3.5_Å_xyz": "O 0.58 -0.22 0.49; N -0.58 0.22 -0.49; In 0.72 2.09 0.03; In -1.91 -1.38 0.13; Ga 2.27 -0.86 -0.49; O 1.96 0.93 -1.25; In 0.06 0.13 2.57; In 0.22 0.05 -2.65; O -0.51 2.10 1.74; O -1.89 -0.28 2.07; O 1.38 -1.59 -2.00; O -0.54 -3.04 0.42; In -2.57 1.51 1.00; O 2.27 -2.53 0.52", "its_own_atoms'_wavenumbers_cm⁻¹": [666, 588, 514, 396, 290, 271], "highest_filled_Kohn–Sham_level,_where_it's_over_the_valence_edge_and_lies_at_the_defect,_from_the_conduction_edge_eV": {"r²SCAN": -1.08, "HSE06": -1.98, "DD-PBE0": -2.72, "HISS": -2.89, "HSE06, relaxed": -1.92}, "formation_energy_eV": {"r²SCAN": 5.24, "HSE06": 5.38, "DD-PBE0": 5.72, "HISS": 6.1, "HSE06, relaxed": 5.4}, "of_which_the_images'_correction_in_r²SCAN_eV": 0.1, "to_add_for_a_free_energy_eV": {"against": "1 bar of N₂ and 0.2 bar of O₂", "100 °C": -0.04}}, {"charge": "0", "starting_structures": "8, of which 1 shared their charge with a band, or had no bond to hold it", "its_anions": [{"atom": "N", "its_metals_(and_how_many_O_each_has)": "In at 2.17 Å (5 O), In at 2.23 Å (5 O), In at 2.35 Å (5 O)", "Bader_charge_e": -1.16, "spin": 0.81}], "atoms_with_at_least_0.1_of_the_hole's_spin": [{"atom": "N", "its_metals_(and_how_many_O_each_has)": "In at 2.17 Å (5 O), In at 2.23 Å (5 O), In at 2.35 Å (5 O)", "Bader_charge_e": -1.16, "spin": 0.81, "is_the_defect's_own_atom": true}], "from_the_chosen_site_Å": 0.06, "film's_change": {"furthest_move": "Ga by 0.07 Å"}, "atoms_within_3.5_Å_xyz": "N 0.00 0.00 0.00; In -1.06 -1.72 0.81; In 1.03 -0.32 -1.95; In 1.53 1.60 0.80; In -1.74 1.15 1.70; O -2.33 1.71 -0.22; O 2.81 0.52 -0.54; Ga -1.01 2.29 -1.49; O 0.39 2.92 -0.45; O 2.32 -0.18 1.87; O -1.01 -0.68 2.77; O -0.40 1.12 -2.79; O 0.25 1.73 2.48; O 2.14 -1.90 -1.11; O -2.99 -0.90 0.82; O -1.05 -3.08 -1.00; Ga 3.21 -1.18 0.34; In 0.92 -0.23 3.35", "formation_energy_eV": {"r²SCAN": 4.59, "HSE06": 4.6, "DD-PBE0": 4.61, "HISS": 4.68, "HSE06, relaxed": 4.61}}, {"charge": "−1", "starting_structures": "20", "it_is": "a nitride ion", "its_anions": [{"atom": "N", "its_metals_(and_how_many_O_each_has)": "Ga at 2.14 Å (4 O), In at 2.17 Å (5 O), In at 2.22 Å (5 O), In at 2.28 Å (5 O), In at 2.56 Å (5 O)", "Bader_charge_e": -1.6}], "from_the_chosen_site_Å": 0.31, "film's_change": {"furthest_move": "Ga by 0.36 Å"}, "atoms_within_3.5_Å_xyz": "N 0.00 0.00 0.00; Ga -0.83 1.62 -1.13; In -0.82 -1.83 0.80; In 1.19 -0.58 -1.78; In 1.66 1.27 0.92; In -1.50 0.93 1.86; O 0.51 2.67 -0.26; O -2.37 1.42 0.05; O -0.21 0.84 -2.74; O 3.01 0.22 -0.38; O 0.45 1.46 2.68; O -0.83 -0.94 2.85; O 2.50 -0.47 2.04; O 2.28 -2.17 -0.95; O -2.86 -1.35 0.89", "its_own_atoms'_wavenumbers_cm⁻¹": [561, 449, 420], "highest_filled_Kohn–Sham_level,_where_it's_over_the_valence_edge_and_lies_at_the_defect,_from_the_conduction_edge_eV": {"r²SCAN": -0.64, "HSE06": -1.45, "DD-PBE0": -2.18, "HISS": -2.23, "HSE06, relaxed": -1.53}, "formation_energy_eV": {"r²SCAN": 4.64, "HSE06": 4.39, "DD-PBE0": 4.09, "HISS": 4.24, "HSE06, relaxed": 4.36}, "of_which_the_images'_correction_in_r²SCAN_eV": 0.09, "to_add_for_a_free_energy_eV": {"against": "1 bar of N₂ and 0.2 bar of O₂"}}], "between_the_charges'_forms_in_r²SCAN_Å": {"+1 and 0": 1.1, "+1 and −1": 1.4, "0 and −1": 0.4}, "levels_from_the_conduction_edge_eV": {"(+1/−1)": {"r²SCAN": -0.3, "HSE06": -0.49, "DD-PBE0": -0.81, "HISS": -0.93, "HSE06, relaxed": -0.52}, "(+1/0)": {"r²SCAN": -0.65, "HSE06": -0.77, "DD-PBE0": -1.11, "HISS": -1.42, "HSE06, relaxed": -0.8}, "(0/−1)": {"r²SCAN": 0.05, "HSE06": -0.21, "DD-PBE0": -0.52, "HISS": -0.44, "HSE06, relaxed": -0.25}}, "those_levels_over_the_valence_edge_eV": {"(+1/−1)": {"r²SCAN": 1.02, "HSE06": 1.8, "DD-PBE0": 2.22, "HISS": 2.3, "HSE06, relaxed": 1.8}, "(+1/0)": {"r²SCAN": 0.67, "HSE06": 1.52, "DD-PBE0": 1.92, "HISS": 1.8, "HSE06, relaxed": 1.53}, "(0/−1)": {"r²SCAN": 1.37, "HSE06": 2.08, "DD-PBE0": 2.51, "HISS": 2.79, "HSE06, relaxed": 2.07}}, "correlation_energy_U,_the_second_electron's_level_less_the_first's_eV": {"r²SCAN": 0.7, "HSE06": 0.56, "DD-PBE0": 0.59, "HISS": 0.98, "HSE06, relaxed": 0.55}, "stablest_of_these_charges_at_the_conduction_edge,_before_any_hop": {"r²SCAN": "0", "HSE06": "−1", "DD-PBE0": "−1", "HISS": "−1", "HSE06, relaxed": "−1"}, "those_methods_agree_on_it": false, "formation_energy_of_this_site's_bare_vacancy,_before_any_settling_elsewhere,_by_charge_eV": {"+2": {"r²SCAN": 2.22, "HSE06": 2.24, "DD-PBE0": 2.9, "HISS": 3.22, "HSE06, relaxed": 2.3}, "0": {"r²SCAN": 3.72, "HSE06": 3.45, "DD-PBE0": 3.49, "HISS": 3.93, "HSE06, relaxed": 3.43}}, "energy_of_filling_it_from_½N₂,_with_electrons_at_the_conduction_edge_eV": {"from charge 0 to −1": {"r²SCAN": 0.92, "HSE06": 0.94, "DD-PBE0": 0.6, "HISS": 0.31, "HSE06, relaxed": 0.92}, "from charge +2 to −1": {"r²SCAN": 2.42, "HSE06": 2.16, "DD-PBE0": 1.19, "HISS": 1.02, "HSE06, relaxed": 2.06}}, "note_on_the_runs": "A run of rough relaxations has up to four, with the time of all and the steps of the longest.", "run_times": ["rough r²SCAN relaxations of a search, in our DFT code, 26 runs (180 atoms): 136 to 1,523 s each on 4 vCPUs (AMD EPYC, Intel Xeon).", "relaxations with a learned potential, and not DFT, 2 runs (180 atoms): 7 s each on one shared H100.", "r²SCAN relaxation and single point, in our DFT code, 4 runs (180 atoms): 222 to 577 s each on 8 vCPUs (AMD EPYC, AMD EPYC 9755, Intel Xeon).", "single points in HSE06, DD-PBE0, HISS, with the search for lower states, in our DFT code, 4 runs (180 atoms): 41 to 102 s each on one H100.", "HSE06 relaxation and single point, in our DFT code, 4 runs (180 atoms): 22 to 68 s each on one H100.", "r²SCAN force constants by finite differences, in our DFT code, 3 runs (180 atoms): 237 to 902 s each on 8 vCPUs (AMD EPYC, AMD EPYC 9755).", "the molecule N₂ in each method, with its modes, in our DFT code (2 atoms): 208 s on 8 vCPUs (AMD EPYC 9755).", "the molecule O₂ in each method, in our DFT code (2 atoms): 43 s on one H200.", "rough r²SCAN relaxations of a search, in our DFT code (180 atoms): 46 s on 8 vCPUs (AMD EPYC).", "single points in r²SCAN, HSE06, DD-PBE0, HISS, with the search for lower states, in our DFT code (180 atoms): 147 s on one H100.", "single points in HSE06, with the search for lower states, in our DFT code (180 atoms): 44 s on one H100."]}